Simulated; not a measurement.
{"molecule": "WCp2H2", "what": "The cross section and rate for the ionisation of bis(cyclopentadienyl)dihydridotungsten by electrons, with its polarisability, in the gas", "formula": "C10H12W", "ligands": {"Cp": "cyclopentadienyl"}, "about": "Each species is calculated as one molecule in vacuum, in its lowest form found. Molecules are chosen to fill series, and some have never been made.", "series": ["The ions of MCp2H2, in the gas", "The ions of WH2X2, in the gas", "The ions of WCpₙH2, in the gas", "The ions of WCp2Hₙ, in the gas"], "method": {"structure": "The lowest form found of the neutral, a singlet, from starts that the learned potential OrbMol-v2 proposed. It was relaxed in ωB97X-D3(BJ), in PySCF.", "cross_section": "The binary-encounter-Bethe (BEB) model of Kim and Rudd (Phys. Rev. A 50, 3954), a formula with no fitted constant, on the binding and kinetic energies of Hartree–Fock orbitals from PySCF 2.15.1. Those are in def2-TZVP. The level with the largest share (99%) of the orbital that ωB97X-D3(BJ)'s ion lacks is moved to ωB97M-V's vertical ionisation energy, as is any that lies above that, and the others keep Hartree–Fock's energies, which are often too deep. The rates depend strongly on those levels, so they're rougher than the peak. It's the total over all the ions that a collision gives, but leaves out excitation followed by autoionisation. Orbitals of like energies are listed together. Atoms beyond Ne have that basis uncontracted, and SBKJC core potentials, after Huo and Kim (Chem. Phys. Lett. 319, 576). Ionisation from those cores is left out.", "on_G₀W₀'s_levels": "The same sum, on ωB97X-D3(BJ)'s orbitals in that basis, with their binding energies from PySCF's G₀W₀ (density-fitted, by analytic continuation), and with no level moved. Each estimates a band of the photoelectron spectrum, without spin–orbit coupling, though beyond about 20 eV a real band often breaks up into satellites. Levels that DFT puts deeper than 40 eV only keep DFT's energies, and are marked so. A level's make-up is Löwdin's, in the free atoms' orbitals.", "dipole_and_polarisability": "ωB97M-V without its VV10 term, in PySCF, with all electrons in x2c-TZVPPall and diffuse functions. The polarisability is the electronic part alone, from the dipole in small static fields."}, "checks_against_measurements": ["On 1 measured peak cross section of a transition metal's compound, BEB on Hartree–Fock's levels is off by 0.30 Å² (2.0%), but that is too few to judge. BEB on G₀W₀'s levels is off by 9.7%.", "The rates, and the cross sections away from the peak, aren't checked.", "On 23 measured first photoelectron bands of transition metals' compounds (mostly closed shells), G₀W₀ is off by a mean of 0.25 eV (2.6%) and at most 0.7 eV, which passes the limit of 5% that was set beforehand. Their deeper levels aren't checked.", "On 16 measured polarisabilities (of hydrides, halides, three metallocenes and OsO4), ωB97M-V is off by a mean of 0.31 Å³ (3.6%), which passes the limit of 6% that was set beforehand, as do its trends. It had no case like this one, so this counts as unchecked."], "vertical_ionisation_energy_eV": {"ωB97M-V": 6.17, "PBE0-D3(BJ)": 6.19, "r²SCAN-D4": 6.22, "B2GP-PLYP-D3(BJ)": 6.29}, "Hartree–Fock_orbitals_[binding_eV,kinetic_eV,electrons]": [[7.0, 37.7, 2, "moved to the ionisation energy"], [9.3, 31.1, 2], [9.9, 32.2, 4], [10.2, 32.4, 2], [10.4, 24.3, 2], [10.8, 23.0, 2], [13.7, 29.2, 2], [14.5, 36.6, 6], [14.7, 36.4, 2], [15.5, 33.4, 8], [16.1, 23.4, 2], [19.3, 26.7, 2], [19.7, 25.7, 2], [20.3, 35.9, 6], [20.7, 34.9, 2], [26.5, 41.3, 8], [31.8, 40.0, 2], [32.5, 37.2, 2], [52.6, 49.1, 6], [92.7, 36.5, 2], [306.0, 435.9, 20]], "BEB_cross_section_Å²": {"8 eV": 0.682, "10 eV": 1.49, "12 eV": 3.53, "15 eV": 6.65, "20 eV": 12.5, "30 eV": 20.9, "50 eV": 27.4, "70 eV": 28.6, "100 eV": 27.6, "200 eV": 21.6, "500 eV": 12.6, "1000 eV": 7.59}, "its_peak": {"eV": 70, "Å²": 28.6}, "BEB_rate_coefficient_for_Maxwellian_electrons_m³_per_s": {"kT = 2 eV": {"value": 2.2e-15, "with_the_methods'_highest_and_lowest_ionisation_energies": [2.1e-15, 2.2e-15]}, "kT = 3 eV": {"value": 1.1e-14, "with_the_methods'_highest_and_lowest_ionisation_energies": [1.1e-14, 1.1e-14]}, "kT = 5 eV": {"value": 5.3e-14, "with_the_methods'_highest_and_lowest_ionisation_energies": [5.2e-14, 5.3e-14]}, "kT = 10 eV": {"value": 2.3e-13, "with_the_methods'_highest_and_lowest_ionisation_energies": [2.2e-13, 2.3e-13]}}, "on_G₀W₀'s_levels": {"G₀W₀_levels_[binding_eV,kinetic_eV,electrons,make-up]": [[6.0, 37.4, 2, "74% W 5d, 23% C 2p"], [8.9, 32.9, 2, "78% C 2p"], [9.5, 25.6, 2, "45% H 1s, 30% W 5d"], [9.6, 34.1, 4, "74% C 2p, 22% W 5d"], [9.8, 23.6, 2, "55% H 1s, 20% C 2p"], [9.8, 34.4, 2, "73% C 2p, 24% W 5d"], [12.5, 30.3, 2, "91% C 2p"], [13.2, 37.0, 8, "78% C 2p"], [14.0, 34.0, 8, "69% C 2p, 26% H 1s"], [14.3, 24.1, 2, "79% C 2p"], [17.6, 26.7, 4, "54% C 2p, 30% H 1s"], [18.1, 36.4, 8, "48% C 2p, 26% C 2s"], [22.6, 42.1, 8, "54% C 2s, 29% C 2p"], [27.1, 39.2, 4, "60% C 2s, 24% C 2p"], [47.1, 49.5, 4, "97% W 5p", "DFT's"], [48.1, 48.8, 2, "95% W 5p", "DFT's"], [83.1, 37.1, 2, "94% W 5s", "DFT's"], [280.0, 435.4, 20, "99% C 1s", "DFT's"]], "BEB_cross_section_Å²": {"8 eV": 0.79, "10 eV": 1.94, "12 eV": 4.39, "15 eV": 8.45, "20 eV": 15.4, "30 eV": 24.9, "50 eV": 31.8, "70 eV": 32.8, "100 eV": 31.3, "200 eV": 24.3, "500 eV": 14.0, "1000 eV": 8.43}, "its_peak": {"eV": 67, "Å²": 32.8}, "BEB_rate_coefficient_for_Maxwellian_electrons_m³_per_s": {"kT = 2 eV": 2.8e-15, "kT = 3 eV": 1.4e-14, "kT = 5 eV": 6.5e-14, "kT = 10 eV": 2.7e-13}, "agreement": "Its first level, at 6.02 eV, is 3% below ωB97M-V's vertical ionisation energy. Its peak is 15% above that on Hartree–Fock's levels, and its rate at kT = 3 eV is 24% above theirs."}, "in_ωB97M-V": {"dipole_moment_D": 1.54, "mean_polarisability_Å³": 20.7}, "atoms_in_ωB97X-D3(BJ)_Å": "W 0.000 0.000 0.000; C -0.570 2.263 -0.156; C -1.742 1.448 -0.116; C -1.735 0.772 1.155; C -0.548 1.154 1.874; C 0.152 2.086 1.047; H -0.267 2.896 -0.988; H -2.524 1.415 -0.871; H -2.524 0.126 1.534; H -0.270 0.862 2.884; H 1.100 2.560 1.290; C 0.564 -1.763 -1.430; C -0.833 -1.778 -1.136; C -0.957 -1.986 0.283; C 0.362 -2.070 0.853; C 1.287 -1.939 -0.228; H 1.003 -1.612 -2.415; H -1.640 -1.724 -1.864; H -1.891 -2.118 0.824; H 0.616 -2.275 1.890; H 2.371 -1.946 -0.137; H 0.543 0.624 -1.487; H 1.631 0.356 0.328", "run_times": ["ωB97X-D3(BJ) relaxations of a neutral species, with its vibrations, and its single points in four functionals and with spin–orbit coupling, and its ions at that structure, its Hartree–Fock orbitals and its dipole in small fields, in PySCF (23 atoms): 1,193 s on 16 vCPUs (AMD EPYC).", "ωB97X-D3(BJ) single points of a neutral and its cation, with the neutral's Hartree–Fock orbitals and G0W0 levels, in PySCF (23 atoms): 227 s on 16 vCPUs (AMD EPYC)."]}